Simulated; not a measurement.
{"formula": "MnSbO2(PO4)", "space_group": "Pbcn", "property": "orbital make-up of the electronic states", "method": {"name": "r²SCAN+U (U = 1.7 eV on Mn), with Löwdin's projections of the states", "program": "our DFT code", "known_error": "In our tests on eleven compounds of Cr to Ni, VASP's U, which acts on other orbitals than our DFT code's, gave the d states 1 to 9 points more of the valence edge, in one made the lowest empty state another band's, and moved the d states' centre up by up to 0.4 eV and the anion's p down by up to 0.6 in the five where those were compared, while another choice of orbitals often changes a share by 10 to 60% of itself."}, "notes": ["Our DFT code projects the states on free atoms' orbitals, made orthogonal by Löwdin's method, and our own script averages over energy, so counts and shares are approximate.", "A shell's centre is the mean energy of the middle 80% of its filled states, over all its element's atoms, and its marks are the means around their 10% and 90% points. Its count includes its share of the bonds, so a formally empty shell has one too.", "What a shell has below the lowest energy that is counted, as in the 2s bands of N, O and F, is left out, so its count can be short.", "Energies are from the valence-band top, and states are counted down to −12 eV, or −17 for Sb 5s. A shell may have gaps between its marks, so its centre is a mean and needn't be a level. Weight in a distant band can pull a mark far out, and the centre too.", "The U lowers the filled states of the shell that it acts on and raises the empty ones, so these figures depend on its size.", "The shares of the highest filled and the lowest empty state are means over any states that are degenerate with them. Those within 0.3 eV can differ, since a flatter band nearby can outweigh that state.", "The rest of the states lies in shells that aren't named, such as most elements' outer s, or in no orbital, as between the atoms. Most metals' empty p shells aren't projected on, so their neighbours' counts and shares take in part of that weight.", "These states are calculated without spin–orbit coupling, which would split Sb 5p.", "The remaining notes are on the crystal's structure and ground state.", "In our tests on oxides of divalent Mn or Ni, the gap in r²SCAN with a U was mostly too narrow, by up to 1.8 eV.", "r²SCAN+U can choose the wrong magnetic order, or give one to a crystal that really has none."], "structure": {"cell": {"a": 4.805, "b": 17.529, "c": 4.588}, "sites": [["Mn", "4c", 0, 0.0691, 0.25], ["Sb", "4c", 0, 0.7198, 0.25], ["P", "4c", 0, 0.4171, 0.25], ["O", "8d", 0.1487, 0.3686, 0.003], ["O", "8d", 0.1684, 0.2061, 0.0123], ["O", "8d", 0.2375, 0.4609, 0.3909]], "relaxed_in": "r²SCAN+U (U = 1.7 eV on Mn)", "starting_structure": "a calculated one from the Open Quantum Materials Database"}, "values": {"filled_shells": {"Mn 3d": {"electrons_per_atom": 5.1, "centre_eV": -2.09, "lower_mark_eV": -4.5, "upper_mark_eV": -0.6}, "Sb 5s": {"electrons_per_atom": 0.7, "centre_eV": -9.37, "lower_mark_eV": -11.0, "upper_mark_eV": -5.8}, "Sb 5p": {"electrons_per_atom": 1.1, "centre_eV": -6.06, "lower_mark_eV": -9.0, "upper_mark_eV": -3.3}, "P 3p": {"electrons_per_atom": 1.1, "centre_eV": -6.17, "lower_mark_eV": -8.1, "upper_mark_eV": -3.1}, "O 2p": {"electrons_per_atom": 5.1, "centre_eV": -3.61, "lower_mark_eV": -7.5, "upper_mark_eV": -1.2}}, "shares_within_0.3_eV_of_the_valence_band_top_percent": {"O 2p": 50, "Mn 3d": 46, "P 3p": 1, "the rest": 3}, "shares_within_0.3_eV_of_the_conduction_band_bottom_percent": {"Sb 5s": 41, "O 2p": 29, "Sb 5p": 1, "the rest": 29}, "shares_of_the_highest_filled_state_percent": {"O 2p": 53, "Mn 3d": 43, "P 3p": 1, "the rest": 3}, "shares_of_the_lowest_empty_state_percent": {"Sb 5s": 41, "O 2p": 25, "the rest": 33}}, "ground_state": {"method": "r²SCAN+U", "program": "our DFT code", "energy_above_hull_meV_per_atom": 49, "magnetic_order": "antiferromagnetic"}, "run_times": {"this_property": ["Our DFT code, r²SCAN+U single point with density of states (72 atoms, 54 k-points, 288-point k-mesh for the density of states, spin-polarised): 12 min on 16 vCPUs (AMD EPYC)."]}}